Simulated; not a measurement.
{"formula": "CrSnGeO6", "space_group": "P4_2nm", "property": "magnetic ordering temperature, exchange couplings and magnons", "method": {"name": "r²SCAN+U (U = 1 eV on Cr) fit to collinear orders' energies, with a classical Monte Carlo", "program": "The DFT code and UppASD 6.0.2", "known_error": "On oxides and fluorides with a U it was mostly too low, and came within a quarter of the measured ordering temperature for 7 of 9 in our first test but only 1 of 11 in a second, where it gave 0.1 to 2 times the measured one, and it was far too high for a ferromagnetic iodide."}, "notes": ["These values belong to the calculated collinear order, which may well not be the real one, and another order would have others.", "The couplings are from the energies of collinear orders, with the relaxed crystal held. 14 runs were made, in cells of up to 36 atoms. The k-meshes have 50 to 100 points.", "The Curie–Weiss temperature is much rougher than an ordering temperature, and can have the wrong sign where couplings compete.", "A coupling's neighbours are the number of such pairs that an atom of its first site has, on average.", "With the same couplings, quantum spins S would have mean-field and Curie–Weiss temperatures (S + 1)/S times as large as these classical ones.", "With a U the couplings and magnons may still be too strong. Classical spins order too low, which can hide that in the temperature.", "The values leave out spin–orbit coupling.", "The remaining notes are on the crystal's structure and ground state.", "r²SCAN+U can choose the wrong magnetic order, or give one to a crystal that really has none."], "caution": "Some of these results are doubtful; see the notes after them.", "values": {"curie_temperature_K": 11, "mean_field_temperature_K": 18, "curie_weiss_temperature_K": 18, "model_keeps_the_order": true, "magnon_bandwidth_meV": 14, "spin_wave_stiffness_meV_Å2": 8.4, "exchange_stiffness_pJ_per_m": 0.07, "mean_spins_with_what_they_induce_μB": {"Cr": 2.0}, "chief_couplings": [{"pair": "Cr–Cr", "distance_Å": 4.52, "neighbours": 4, "J_meV": -0.48}, {"pair": "Cr–Cr", "distance_Å": 5.53, "neighbours": 4, "J_meV": 1.13}, {"pair": "Cr–Cr", "distance_Å": 5.53, "neighbours": 4, "J_meV": 0.65}, {"pair": "Cr–Cr", "distance_Å": 6.39, "neighbours": 2, "J_meV": -0.28}]}, "structure": {"cell": {"a": 4.521, "c": 9.034}, "sites": [["Cr", "2a", 0, 0, 0], ["Sn", "2a", 0, 0, 0.3318], ["Ge", "2a", 0, 0, 0.6669], ["O", "4c", 0.1833, 0.1833, 0.8306], ["O", "4c", 0.2022, 0.2022, 0.5091], ["O", "4c", 0.2043, 0.2043, 0.1575]], "relaxed_in": "r²SCAN+U (U = 1 eV on Cr)", "starting_structure": "a calculated one from the Alexandria database"}, "ground_state": {"method": "r²SCAN+U", "program": "dft", "energy_above_hull_meV_per_atom": 61, "magnetic_order": "ferromagnetic", "kind_of_order_is_decided_in_this_method": false}, "notes_on_the_results": {"notes": ["They are fitted to E = −Σ J e·e over pairs of unit vectors, so a positive J favours parallel spins. There are 5 couplings, out to 9.0 Å, which take in those of longer bonds. Of the couplings, 1 is too small to tell from none, and taken as none. The fit has no separate term for 3 bonds within that reach. The fit misses the energies by 0.04 meV per spin, where those energies span 7.2 meV per spin.", "All of one atom's couplings add up to: Cr +4.66 meV.", "In the model this order is stable against every small turn, so no spiral, canting or other order lies lower.", "Couplings that oppose this order cancel 34% of those that favour it. The Monte Carlo's figure is sensitive to errors in that share.", "The magnons are from linear spin-wave theory without anisotropy. Their stiffness is the geometric mean of three principal values that run from 2.8 to 73 meV Å².", "The remaining notes are on the crystal's structure and ground state.", "The magnetic order is undecided, since the lowest states are too close to rank with confidence.", "The gap depends on the order: in r²SCAN+U and on the same k-points, another state, with opposed spins and no net moment, has a gap that is 0.25 eV wider.", "In our tests on oxides of tetravalent or pentavalent Cr, so narrow a gap in r²SCAN with a U was typically a quarter of HSE06's. So it may be several times too narrow, though the only one that we could set against measurement was too wide."]}, "run_times": {"this_property": ["r²SCAN+U single point, 2 runs (18 atoms, 100 k-points, spin-polarised): 32 to 46 s each on 4 vCPUs (AMD EPYC).", "r²SCAN+U single point, 12 runs (36 atoms, spin-polarised): from 20 s (75 k-points) to 35 s (60 k-points) on 16 vCPUs (AMD EPYC), summing to 5.5 min.", "UppASD, classical Heisenberg Monte Carlo temperature scan with the model's ground state and spin waves (2 spins and 14 couplings per cell, supercells of some thousands of spins): 21 s on 16 vCPUs (AMD EPYC).", "Together these used 99 vCPU-minutes."]}}